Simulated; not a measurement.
{"film": "amorphous InGaZnO₄ (cooled at 270 K/ps)", "defect": "an added H₂ molecule", "series": "H₂ molecules in amorphous InGaZnO₄ (cooled at 270 K/ps), from site to site", "method": "Plane-wave PAW DFT in our DFT code, at the one k-point (¼, ¼, ¼) and at the film's own fixed lattice. r²SCAN found the structures, with the middle of a smooth cutoff at 330 eV in the searches and then at 540 eV. HSE06, DD-PBE0 and HISS are single points at those structures, at 510 eV. DD-PBE0 has 1/ε∞ = 0.279 of exact exchange, by the film's calculated ε∞, and HISS is a double range-separated hybrid. An even number of electrons was relaxed without spin, and then tested for a lower magnetic state in r²SCAN, but in the hybrids only at saddles with a narrow gap. \"HSE06, relaxed\" is no single point, but has each structure converged again in HSE06. At each charge DFT relaxed starting structures about the site, and for a full shell that stayed there a learned potential proposed more. The lowest form at the site was taken, which needn't be the lowest in the cell. Where hops were searched, it then settled, step by step, into any lower minimum that it reaches with its electrons kept, either over less than 0.2 eV or, if that minimum is no hop away, by a way no higher than its lowest hop. Values are for the settled form unless they say otherwise. Only intact H₂ was searched, and a split pair may lie lower. Its turning is treated as a harmonic vibration, which is crude in a wide void. A formation energy has the Fermi level at the conduction edge, counts O from ½O₂ and H from ½H₂ at rest, and has Kumagai and Oba's correction for a charge's images. A level (q/q′) is the Fermi level at which those charges tie. Levels are counted from the same method's conduction edge in the perfect cell, with its atoms at rest, so a negative one is in the gap and a positive one in the band. That edge is at Γ, from a 2×2×2 mesh. Electrons that spread over more than a quarter of the atoms are the band's, and give no value. Atoms' shares and charges, lengths and harmonic wavenumbers are r²SCAN's. A free energy adds the ideal gas and three modes for each atom that comes or goes, and no other change in the film's vibrations or edges. To see whether the glass itself had relaxed, each full shell's form was undone, with any missing O put back in the best of up to 25 holes. A form one hop away wasn't, and may include such a gain. It's the end of one of the lowest few hops, and others may end lower. In, Ga and Zn count as bonded to O within 2.65, 2.35 and 2.5 Å, and to H within 2.45, 2.2 and 2.25. A bond to O is broken or made if it passes that by 0.15 Å on both sides. Coordinates are in Å from the O, the vacant site, the H or the middle of two H.", "film's_making": "The film is modelled by 8 cubic, periodic and stoichiometric cells of 168 atoms, with no surface and no hydrogen of their own. A learned potential cooled each from a melt, at 270 K/ps from 1,900 to 700 K, at no pressure. r²SCAN relaxed the cells to zero pressure, though a cube keeps a shear stress of about 1 GPa, and aged them: it put a vacancy (neutral, and +2) or a proton at each O, or a hydride beside each metal atom, relaxed, undid that and relaxed again, and kept any form that was over 0.04 eV lower with no O–O or metal–metal bond. A wider search can still find lower ones. A sputtered or ALD film isn't made so, and its structure may differ.", "known_errors": "At 34 sites r²SCAN's search was repeated with twice the effort and another seed. Of their 60 forms, 49 kept their energy within 0.05 eV. Seven came out lower, by up to 0.4 eV (about 30% of r²SCAN's gap), and four higher, by up to 0.75. Forms in five compositions were relaxed again in cells eight times as large, in r²SCAN at the lower cutoff and with no new search. Some bare vacancies then gave their electrons to the band, and fell by 0.4 to 1.5 eV (30% of r²SCAN's gap or more), so the small cell can hold forms that a film wouldn't. They were all three neutral ones whose filled level lay within 0.3 eV of the conduction edge, three of 13 from there to 0.7, and seven of nine at +1 within 0.6, but none of 13 deeper forms. With electrons kept at the defect, 39 levels moved by 0.05 eV (root mean square; 4% of that gap), and 81 formation energies by 0.06, but 20 others, in which more than five atoms move over 0.5 Å, by 0.18 (15%). At the same structures, 16 r²SCAN levels differed in VASP by 0.04 eV, and 40 formation energies by 0.07 (root mean squares; 3 and 5% of the gap). From each method's conduction edge, 29 levels lay on average 0.57 eV higher in r²SCAN than in the RPA with G₀W₀'s edge, and 0.40 higher in HSE06 (19 and 14% of G₀W₀'s gap). DD-PBE0's and HISS's differed from the RPA's by 2 and 5% of it (root mean squares), though their gaps are 17% wider.", "lab_check": "We found no measured energy of H₂ in such a film, so that is unchecked. In crystalline ZnO, r²SCAN's harmonic H–H stretch was 1.4% under the one that measured lines imply.", "cell": {"atoms": "In24 Ga24 Zn24 O96", "side_Å": 13.01, "film's_density_g/cm³": 5.75}, "site": "cell 3, site 101, an O that was chosen beside its cell's widest void", "cell's_gap_eV": {"r²SCAN": 1.24, "HSE06": 2.32, "DD-PBE0": 3.29, "HISS": 3.19, "HSE06, relaxed": 2.4}, "charges": [{"charge": "0", "starting_structures": "33, of which 2 went to another place or bonding", "hydrogen_is": "H₂", "hydrogen": [{"nearest_O_Å": 2.901, "other_H_Å": 0.749, "Bader_charge_e": -0.02}, {"nearest_O_Å": 2.477, "other_H_Å": 0.749, "Bader_charge_e": 0.01}], "from_the_chosen_site_Å": 3.08, "film's_change": {"furthest_move": "Zn by 0.68 Å", "move_over_0.5_Å": "1 Zn", "bonds_broken": "1 Zn–O", "bonds_made": "1 Zn–O"}, "atoms_within_3.5_Å_xyz": "H -0.19 0.16 0.28; H 0.19 -0.16 -0.28; O 0.36 -1.36 -2.44; In -1.10 -0.03 -2.91; In -2.00 -2.38 -0.26; O 0.58 0.15 3.07; O -0.08 -3.15 0.35; O 0.68 3.01 0.86; O -3.14 -0.70 0.34; O 0.45 1.32 -3.09; In 1.57 1.89 2.38", "H's_wavenumbers_cm⁻¹": [4284, 472, 376, 244, 153, 116], "formation_energy_eV": {"r²SCAN": -0.12, "HSE06": -0.04, "DD-PBE0": -0.04, "HISS": -0.06, "HSE06, relaxed": -0.04}, "a_lower_form_one_hop_away": {"hop": "from H₂ to one H on metal and a hydroxyl", "barrier_in_r²SCAN_eV": 0.41, "formation_energy_eV": {"r²SCAN": -0.27, "HSE06": -0.29, "DD-PBE0": -0.31, "HISS": -0.35, "HSE06, relaxed": -0.28}}, "to_add_for_a_free_energy_eV": {"for its H, against 0.05 bar of H₂": {"100 °C": 0.5, "250 °C": 0.67, "400 °C": 0.85}}}], "note_on_the_runs": "A run of rough relaxations has up to four, with the time of all and the steps of the longest.", "run_times": ["rough r²SCAN relaxations of a search, in our DFT code, 11 runs (168 to 170 atoms): 45 to 661 s each on 8 vCPUs (AMD EPYC, Intel Xeon).", "relaxations with a learned potential, and not DFT (170 atoms): 6 s on one shared H100.", "r²SCAN relaxation and single point, in our DFT code, 3 runs (168 to 170 atoms): 230 to 248 s each on 8 vCPUs (AMD EPYC).", "single points in HSE06, DD-PBE0, HISS, with the search for lower states, in our DFT code, 2 runs (168 to 170 atoms): 41 to 48 s each on one H200.", "HSE06 relaxation and single point, in our DFT code, 2 runs (168 to 170 atoms): 22 to 27 s each on one H200.", "r²SCAN force constants by finite differences, in our DFT code (170 atoms): 367 s on 8 vCPUs (AMD EPYC).", "the molecule H₂ in each method, in our DFT code (2 atoms): 52 s on one H200.", "single points in r²SCAN, HSE06, DD-PBE0, HISS, with the search for lower states, in our DFT code (168 atoms): 120 s on one H200.", "single points in HSE06, with the search for lower states, in our DFT code (168 atoms): 39 s on one H200."]}